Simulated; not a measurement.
{"formula": "PtInGe", "space_group": "R-3m", "property": "relaxed structure and formation energy", "method": {"name": "r²SCAN", "program": "our DFT code", "known_error": "On alloys and other crystals with few anions or none in our tests, it missed measured formation enthalpies by 0.05 eV per atom and volumes by 1.5% on average. Its competing phases and elements may have used any of our builds. Put on one zero, their energies agreed within 0.13 meV per atom in nine of ten, but about one magnetic run in fifty ended in another state."}, "notes": ["A learned potential took the relaxation's first steps, and DFT finished it. No distortion of lower symmetry was looked for, except any that an order of spins or orbitals brings, so the crystal may be unstable against one.", "The values with spin–orbit coupling rest on a further run, with no atom moved. All the others leave it out. In our tests on six compounds, our DFT code and VASP differed by 0.01 eV per atom on average in the coupling's effect on the formation energy.", "The hull is built from a list of measured and predicted phases of these elements, in the same method. Most of those were relaxed by a learned potential and then loosely by DFT, which in a few left the potential's cell as it was.", "In our tests the cohesive energies of 22 transition metals missed by 0.4 eV per atom on average, and a compound carries its elements' errors in proportion.", "The states at the Fermi level are averaged over about 0.1 eV.", "The formation energy is relative to fcc Pt, tetragonal In and diamond Ge."], "values": {"formation_energy_eV_per_atom": -0.436, "energy_above_hull_meV_per_atom": 38, "cohesive_energy_eV_per_atom": 4.42, "band_gap_eV": 0.0, "states_at_fermi_level_per_eV_per_atom": 0.33, "unenhanced_sommerfeld_coefficient_mJ_per_K2_per_mol_of_atoms": 0.77, "density_g_per_cm3": 10.62, "volume_Å3_per_atom": 19.93, "magnetic_order": "none", "formation_energy_with_spin_orbit_eV_per_atom": -0.422, "band_gap_with_spin_orbit_eV": 0.0, "states_at_fermi_level_with_spin_orbit_per_eV_per_atom": 0.32, "dimensions_of_bonding": 3, "is_polar": false, "nearest_neighbours_Å": {"Pt–Ge": 2.54, "Pt–In": 2.76}, "neighbours": {"Pt": "4 Ge (1 at 2.54 and 3 at 2.62 Å) and 4 In (3 at 2.76 and 1 at 2.88 Å)", "In": "4 Pt (3 at 2.76 and 1 at 2.88 Å), 3 In at 3.08 Å and 3 Ge at 3.11 Å", "Ge": "4 Pt (1 at 2.54 and 3 at 2.62 Å), 3 In at 3.11 Å and 3 Ge at 3.12 Å"}, "lowest_mixture_of_other_formulas": [{"formula": "PtIn2", "space_group": "Fm-3m", "share_of_atoms": 0.5, "formation_energy_eV_per_atom": -0.608, "structure_is_from": "the Materials Project"}, {"formula": "Pt2Ge3", "space_group": "Pnma", "share_of_atoms": 0.417, "formation_energy_eV_per_atom": -0.408, "structure_is_from": "the Materials Project"}, {"formula": "Ge", "share_of_atoms": 0.083}], "energy_above_that_mixture_meV_per_atom": 38}, "structure": {"cell": {"a": 4.369, "c": 21.706}, "sites": [["Pt", "6c", 0, 0, 0.2413], ["In", "6c", 0, 0, 0.374], ["Ge", "6c", 0, 0, 0.1244]], "relaxed_in": "r²SCAN", "before_relaxation": {"source": "a calculated one from the Alexandria database", "space_group": "R-3m", "cell": {"a": 4.434, "c": 21.897}, "sites": [["Pt", "6c", 0, 0, 0.2413], ["In", "6c", 0, 0, 0.3749], ["Ge", "6c", 0, 0, 0.1239]]}}, "notes_on_the_results": {"notes": ["Another structure of this formula, one from Alexandria in space group P4/nmm, lies 13 meV per atom below the crystal. That structure has a formation energy of −0.449 eV per atom and 20.0 Å³ per atom, and is listed with 6 atoms in its primitive cell. On its own mesh of k-points, that structure's gap is zero in r²SCAN.", "No lower state came from starting with parallel spins."]}, "run_times": {"relaxation_and_ground_state": ["The learned potential PET-MAD, first guess at the structure, which DFT may not use (6 atoms): 22 s on 4 vCPUs (AMD EPYC).", "Our DFT code, r²SCAN single point, 5 runs (6 atoms): from 6 s (256 k-points, light settings) to 12 s (864 k-points) on 4 vCPUs (AMD EPYC), summing to 43 s.", "Our DFT code, r²SCAN relaxation (6 atoms, 392 k-points, 6 steps): 13 s on 4 vCPUs (AMD EPYC).", "Our DFT code, r²SCAN relaxation (6 atoms, 864 k-points, 6 steps): 11 s on 16 vCPUs (AMD EPYC).", "Our DFT code, r²SCAN single point with band energies (6 atoms, 392 k-points, bands at 180 k-points): 18 s on 4 vCPUs (AMD EPYC).", "Our DFT code, r²SCAN single point with density of states (6 atoms, 196 k-points, 1,568-point k-mesh for the density of states): 16 s on 4 vCPUs (AMD EPYC).", "Our DFT code, r²SCAN+SOC single point with density of states (6 atoms, 196 k-points, 1,568-point k-mesh for the density of states): 17 s on 16 vCPUs (AMD EPYC).", "Together these used 15 vCPU-minutes."]}}